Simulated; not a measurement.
{"formula": "Tl5Nb2Cl12", "space_group": "C2/m", "property": "electric field gradients and quadrupole couplings", "method": {"name": "r²SCAN+rVV10", "program": "dft", "known_error": "In our tests on 74 crystals, none a known magnet or with a U, 83 quadrupole couplings lay typically 10% from the measured ones, but small ones can be far off, and in four salts with nearly degenerate d orbitals Fe's Mössbauer splittings were mostly 1.6 to 3 times too large."}, "notes": ["The gradients are for atoms at rest. Vzz is the tensor's principal value of largest size. A coupling is the size of eQVzz/h, for the isotope's tabulated quadrupole moment Q (Stone, IAEA, INDC(NDS)-0833, 2021). A site's number counts its element's sites in the structure's order.", "Spin–orbit coupling is left out, which can move the gradients at and beside Tl. In our tests it moved some heavy elements' by next to nothing, and Bi's in Bi₂Se₃ by over half.", "We haven't compared a gradient at Tl1, Tl2 and Tl3 with measurement, so the known error doesn't cover it.", "The gradients are those of the magnetic state, whose order, uneven filling of the orbitals or slight distortion can give a site a gradient or an asymmetry that the structure's symmetry forbids. Where it makes a site's atoms differ, the largest is given. An NQR line leaves out the hyperfine field of that order, which would split it.", "The remaining notes are on the crystal's structure and ground state.", "r²SCAN+rVV10 can choose the wrong magnetic order, or give one to a crystal that really has none."], "caution": "Some of these results are doubtful; see the notes after them.", "structure": {"cell": {"a": 16.752, "b": 6.935, "c": 9.386, "beta": 97.42}, "sites": [["Tl", "2a", 0, 0, 0], ["Tl", "4i", 0.2698, 0, 0.2035], ["Tl", "4i", 0.2602, 0, 0.7913], ["Nb", "4h", 0, 0.2117, 0.5], ["Cl", "4i", -0.0495, 0, 0.3027], ["Cl", "4i", 0.5351, 0, 0.6717], ["Cl", "8j", 0.1316, 0.2391, 0.4359], ["Cl", "8j", 0.1488, 0.2508, -0.004]], "relaxed_in": "r²SCAN+rVV10", "starting_structure": "a calculated one from the Alexandria database"}, "values": {"sites": {"Tl1": {"Vzz_1e21_V_per_m2": -14.7, "asymmetry": 0.84}, "Tl2": {"Vzz_1e21_V_per_m2": -6.62, "asymmetry": 0.02}, "Tl3": {"Vzz_1e21_V_per_m2": -13.8, "asymmetry": 0.81}, "Nb": {"Vzz_1e21_V_per_m2": 7.72, "asymmetry": 0.46, "isotope": "93Nb", "quadrupole_coupling_size_MHz": 59.7, "highest_NQR_line_MHz": 9.78}, "Cl1": {"Vzz_1e21_V_per_m2": -8.28, "asymmetry": 0.04, "Vzz_axis": "at 88° to its shortest bond (to Nb)", "isotope": "35Cl", "quadrupole_coupling_size_MHz": 16.4, "highest_NQR_line_MHz": 8.18}, "Cl2": {"Vzz_1e21_V_per_m2": -9.56, "asymmetry": 0.95, "Vzz_axis": "at 88° to its shortest bond (to Nb)", "isotope": "35Cl", "quadrupole_coupling_size_MHz": 18.9, "highest_NQR_line_MHz": 10.8}, "Cl3": {"Vzz_1e21_V_per_m2": 6.59, "asymmetry": 0.97, "isotope": "35Cl", "quadrupole_coupling_size_MHz": 13.0, "highest_NQR_line_MHz": 7.46}, "Cl4": {"Vzz_1e21_V_per_m2": -4.08, "asymmetry": 0.32, "Vzz_axis": "at 79° to its shortest bond (to Tl)", "isotope": "35Cl", "quadrupole_coupling_size_MHz": 8.07, "highest_NQR_line_MHz": 4.1}}}, "ground_state": {"method": "r²SCAN+rVV10", "program": "dft", "energy_above_hull_meV_per_atom": 94, "magnetic_order": "antiferromagnetic", "kind_of_order_is_decided_in_this_method": false}, "notes_on_the_results": {"notes": ["By Löwdin's projections, Cl1's p orbital along the axis of Vzz holds 1.82 electrons, and the two across it 1.69 each on average; Cl2's p orbital along the axis of Vzz holds 1.88 electrons, and the two across it 1.75 each on average; Cl3's p orbital along the axis of Vzz holds 1.71 electrons, and the two across it 1.83 each on average. These counts move charge from anions to cations, so they compare only between sites with like neighbours, and to about 0.03 electron. In our tests an imbalance of under 0.2 electron followed the gradient poorly.", "Where the asymmetry is near 1, Vzz's sign and axis say little.", "The remaining notes are on the crystal's structure and ground state.", "The crystal's relaxation moved far from the starting structure.", "The magnetic order is undecided, since the lowest states are too close to rank with confidence.", "The gap depends on the order: in r²SCAN+rVV10 and on the same k-points, another state, with a net moment of 1.0 μB per formula unit, has a gap that is 0.06 eV narrower.", "Where a spin is spread over several atoms, as here, the gap in r²SCAN+rVV10 was typically about half of HSE06's in our tests."]}, "run_times": {"this_property": ["r²SCAN+rVV10 single point with electric field gradients (38 atoms, 48 k-points, spin-polarised): 78 s on 16 vCPUs (Intel Xeon).", "r²SCAN+rVV10 single point (38 atoms, 48 k-points, spin-polarised): 1.8 min on 16 vCPUs (Intel Xeon).", "Together these used 50 vCPU-minutes."]}}